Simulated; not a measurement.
{"formula": "Ca5ScMg6", "space_group": "Immm", "property": "optical response and colour of a metal", "method": {"name": "r²SCAN", "program": "dft", "known_error": "In our tests on 21 metals, its reflectance near 633 nm missed the measured one by 4 percentage points in the median, but by 19 to 28 in copper, TiN and AuAl₂, and in an earlier test by 38 in VN."}, "notes": ["The spectrum is that of independent particles, without local fields or spin–orbit coupling. The free electrons' damping isn't calculated, but taken as 0.1 eV. The transitions between bands are smeared by 0.1 eV, and their lifetimes, which would smooth peaks and dips, are left out.", "A reflectance is a flat surface's at normal incidence, and the colour is that of its mirror reflection in daylight. They and ε are means over polarisations. The film is free-standing and has that mean ε, and the sunlight is AM1.5G. The sphere is far smaller than the wavelength, and a value for a range is a mean over photon energy. The dip is the lowest clear local minimum from 390 to 750 nm, and its place is only rough.", "The lowest plasmon is taken as the first energy at which ε₁ rises through zero with an ε₂ under 2, or under 5 if that zero is sharp. The strongest peak of energy loss can lie far higher. Over 8 eV ε₁ often grazes zero, so the plasmon can be many eV wide, and another zero could have counted. Its energy hasn't been tested against measurement."], "structure": {"cell": {"a": 5.529, "b": 7.785, "c": 16.612}, "sites": [["Ca", "2a", 0, 0, 0], ["Ca", "4i", 0, 0, 0.3272], ["Ca", "4j", 0.5, 0, 0.1633], ["Sc", "2d", 0.5, 0, 0.5], ["Mg", "4h", 0, 0.2208, 0.5], ["Mg", "8l", 0, 0.2662, 0.1588]], "relaxed_in": "r²SCAN", "starting_structure": "a calculated one from the Alexandria database"}, "values": {"unscreened_plasma_energy_of_free_electrons_eV": 4.22, "least_unscreened_plasma_energy_over_polarisations_eV": 4.04, "polarisation_of_plasmon_and_onset": "none, as they are those of the mean ε", "lowest_plasmon_eV": 10.02, "interband_onset_eV": null, "reflectance_percent": {"450 nm": 53, "550 nm": 59, "633 nm": 61, "650 nm": 62}, "permittivity_at_633_nm": {"ε1": -7.2, "ε2": 10}, "dip_in_reflectance": {"wavelength_nm": 470, "reflectance_percent": 52}, "interband_ε2": {"0.5 eV": 47, "0.75 eV": 21, "1 eV": 16, "1.25 eV": 11, "1.5 eV": 12, "2 eV": 9.5, "3 eV": 6.5, "5 eV": 2.4}, "plasmonic_quality_−ε1/ε2_at_633_nm": 0.72, "colour_CIELAB": {"L*": 81, "a*": 0, "b*": 5, "C*": 5}, "sunlight_absorbed_by_an_opaque_piece_percent": 33, "daylight_through_a_10_nm_film_percent": 42, "width_of_hyperbolic_range_eV": 0.0, "absorption_of_a_small_sphere_in_water_um2_per_um3": {"400 to 700 nm": 32, "700 to 1350 nm": 7.6}, "mean_interband_ε2_from_800_to_2500_nm": 18}, "ground_state": {"method": "r²SCAN", "program": "dft", "energy_above_hull_meV_per_atom": 45, "magnetic_order": "none"}, "notes_on_the_results": {"notes": ["The free electrons' plasma energy is 4.22 eV (4.4 along a, 4.0 along b and 4.2 along c). With the transitions between bands, the lowest plasmon lies at 10.02 eV, where the mean ε₁ rises through zero and ε₂, with the free electrons' part, is 0.14.", "Up to 8 eV, the mean ε₂ of the transitions between bands has a local peak of 3.0 at 5.6 eV. It is already over 1 at 0.3 eV, the lowest energy that is looked at, so no onset is given. A clear window, in which it stays under 1 just above the plasmon, is looked for only where the plasmon lies under 5 eV.", "At 633 nm, depending on the polarisation, it reflects 59% along a, 61% along b and 63% along c, a contrast of 4 points.", "Between 0.5 and 5 eV, a small sphere of it in water absorbs with its most prominent peak at 4.48 eV, where its cross-section for each volume is 160 μm² per μm³ and ε is −2.7 + 2.5i for the polarisation that absorbs most. The sphere's plasmon needs ε₁ near −3.5 and a small ε₂."]}, "run_times": {"this_property": ["r²SCAN single point with independent-particle optics (12 atoms, 200 k-points, 100-point k-mesh for the optics, 190 bands, k·p interpolation between the k-points): 4.2 min on 4 vCPUs (Intel Xeon)."]}}